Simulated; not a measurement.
{"formula": "Ba3NiRuIrO9", "space_group": "P-3m1", "property": "electric field gradients and quadrupole couplings", "method": {"name": "r²SCAN+U (U = 2.4 eV on Ni)", "program": "our DFT code", "known_error": "These runs use our DFT code's usual PAW data, as the ground state did."}, "notes": ["The gradients are for atoms at rest. Vzz is the tensor's principal value of largest size. A coupling is the size of eQVzz/h, for the isotope's tabulated quadrupole moment Q (Stone, IAEA, INDC(NDS)-0833, 2021). A site's number counts its element's sites in the structure's order.", "Spin–orbit coupling is left out, which can move the gradients at and beside Ir. In our tests it moved some heavy elements' by next to nothing, and Bi's in Bi₂Se₃ by over half.", "The gradients are those of the magnetic state, whose order, uneven filling of the orbitals or slight distortion can give a site a gradient or an asymmetry that the structure's symmetry forbids. Where it makes a site's atoms differ, the largest is given. An NQR line leaves out the hyperfine field of that order, which would split it.", "The remaining notes are on the crystal's structure and ground state.", "The magnetic orders were compared without spin–orbit coupling, which is strong on Ru and Ir, and can change which is lowest.", "r²SCAN+U can choose the wrong magnetic order, or give one to a crystal that really has none."], "caution": "The crystal's structure or ground state is in some doubt; see the notes after the results.", "structure": {"cell": {"a": 5.757, "c": 14.21}, "sites": [["Ba", "2c", 0, 0, 0.2485], ["Ba", "2d", "1/3", "2/3", 0.0858], ["Ba", "2d", "1/3", "2/3", 0.4119], ["Ni", "1a", 0, 0, 0], ["Ni", "1b", 0, 0, 0.5], ["Ru", "2d", "1/3", "2/3", 0.6533], ["Ir", "2d", "1/3", "2/3", 0.8433], ["O", "6i", 0.1712, 0.8288, 0.5824], ["O", "6i", 0.1706, 0.8294, 0.9176], ["O", "6i", 0.4848, 0.5152, 0.7492]], "relaxed_in": "r²SCAN+U (U = 2.4 eV on Ni)", "starting_structure": "a calculated one from the Materials Project"}, "values": {"sites": {"Ba1": {"Vzz_1e21_V_per_m2": 1.29, "asymmetry": 0.0, "isotope": "137Ba", "quadrupole_coupling_size_MHz": 7.34, "highest_NQR_line_MHz": 3.67}, "Ba2": {"Vzz_1e21_V_per_m2": 4.16, "asymmetry": 0.0, "isotope": "137Ba", "quadrupole_coupling_size_MHz": 23.8, "highest_NQR_line_MHz": 11.9}, "Ba3": {"Vzz_1e21_V_per_m2": 3.54, "asymmetry": 0.0, "isotope": "137Ba", "quadrupole_coupling_size_MHz": 20.2, "highest_NQR_line_MHz": 10.1}, "Ni1": {"Vzz_1e21_V_per_m2": 0.29, "asymmetry": 0.0, "isotope": "61Ni", "quadrupole_coupling_size_MHz": 1.13, "highest_NQR_line_MHz": 0.567}, "Ni2": {"Vzz_1e21_V_per_m2": 0.36, "asymmetry": 0.0, "isotope": "61Ni", "quadrupole_coupling_size_MHz": 1.42, "highest_NQR_line_MHz": 0.708}, "Ru": {"Vzz_1e21_V_per_m2": -0.93, "asymmetry": 0.0, "isotope": "101Ru", "quadrupole_coupling_size_MHz": 10.4, "highest_NQR_line_MHz": 3.11}, "Ir": {"Vzz_1e21_V_per_m2": 8.78, "asymmetry": 0.0, "Vzz_axis": "along c", "isotope": "191Ir", "quadrupole_coupling_size_MHz": 173, "highest_NQR_line_MHz": 86.6}, "O1": {"Vzz_1e21_V_per_m2": 8.23, "asymmetry": 0.08, "isotope": "17O", "quadrupole_coupling_size_MHz": 5.09, "highest_NQR_line_MHz": 1.53}, "O2": {"Vzz_1e21_V_per_m2": 9.81, "asymmetry": 0.09, "isotope": "17O", "quadrupole_coupling_size_MHz": 6.07, "highest_NQR_line_MHz": 1.82}, "O3": {"Vzz_1e21_V_per_m2": -7.41, "asymmetry": 0.4, "isotope": "17O", "quadrupole_coupling_size_MHz": 4.59, "highest_NQR_line_MHz": 1.34}}}, "ground_state": {"method": "r²SCAN+U", "program": "our DFT code", "energy_above_hull_meV_per_atom": 9, "magnetic_order": "ferrimagnetic", "kind_of_order_is_decided_in_this_method": false}, "notes_on_the_results": {"notes": ["By Löwdin's projections in our DFT code, Ir's d orbitals hold 6.85 electrons, and dxy + dx²−y² − (dxz + dyz)/2 − dz² is +0.16, with z along the axis of Vzz. These counts move charge from anions to cations, so they compare only between sites with like neighbours, and to about 0.03 electron. A positive imbalance makes Vzz more positive, but uneven p orbitals, which aren't counted, often outweigh it.", "The gradient at Ir is less sure than the known error says.", "The gradient at Ni1 and Ni2 is less sure than the known error says. In our repeats of gradients over 0.3 × 10²¹ V/m² that passed our other checks, our DFT code's and VASP's sizes differed by over a quarter at 17 of 48 sites of Ni, against 4% of the sites of most other elements.", "At Ba1, Ba2, Ba3, Ni1, Ni2, Ru, O1, O2 and O3, a coarser mesh of k-points may change the gradient by up to a quarter, or by 0.04 × 10²¹ V/m² where it is small.", "The gradient at Ir or Ru depends on how its open d shell is filled, which spin–orbit coupling, left out here, can change. In our tests on four salts of Fe with nearly degenerate d orbitals, the splittings were mostly 1.6 to 3 times too large.", "The remaining notes are on the crystal's structure and ground state.", "The magnetic order is undecided, since the lowest states are too close to rank with confidence.", "The Ir ions lie on a symmetry axis and, by a rough count from the net moment, may have their d level partly filled, and no run started from a Jahn–Teller distortion that alternates from ion to ion. So r²SCAN+U could have missed a gap that needs such a distortion, or an order of the orbitals or charges.", "The electrons with a U may settle in several states, and this is the lowest that a search found in this cell.", "The crystal comes out as a metal with its U, which suits insulators: a U favours moments, and an order of charges or orbitals that would open a gap can be missed.", "We don't give the band gap with spin–orbit coupling, which is in doubt."]}, "run_times": {"this_property": ["Our DFT code, r²SCAN+U single point with electric field gradients (30 atoms, 243 k-points, spin-polarised): 55 s on 16 vCPUs (Intel Xeon).", "Our DFT code, r²SCAN+U single point with electric field gradients on a coarser k-mesh as a check (30 atoms, 144 k-points, spin-polarised): 6.1 min on 4 vCPUs (Intel Xeon).", "Our DFT code, r²SCAN+U single point (30 atoms, 288 k-points, spin-polarised): 1.9 min on 16 vCPUs (AMD EPYC).", "Together these used 69 vCPU-minutes."]}}